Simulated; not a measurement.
{"formula": "C14H8Cu2N14", "space_group": "P2_1/c", "property": "effective masses", "method": {"name": "r²SCAN+rVV10 without spin–orbit coupling or phonons, as the bare bands' conductivity masses, averaged over each edge's carriers at 300 K", "program": "The DFT code and BoltzTraP2 26.3.1"}, "notes": ["A carrier's mass is the harmonic mean over directions.", "The distance to the next band is the least at one k-point, among the states within 0.1 eV of the edge.", "The moments are held in their order, which a real crystal may have lost at 300 K. Another order, even of nearly the same energy, can halve or double a heavy mass.", "Values are capped at 50 mₑ. A heavier mass is only rough, and the interpolation's noise can make it far too light.", "Coordinates of k are in the reciprocal axes of the conventional cell.", "The remaining notes are on the crystal's structure and ground state.", "Without a U, the gap in r²SCAN+rVV10 of a compound with moments on an open d shell can be several times too narrow.", "r²SCAN+rVV10 can choose the wrong magnetic order, or give one to a crystal that really has none."], "caution": "Some of these results are doubtful; see the notes after them.", "values": {"electron_mass_mₑ": 30, "electron_masses_by_direction_mₑ": {"at 21° from the normal to the ab plane": 12, "at 21° from a": "over 50", "along b": "over 50"}, "electron_density_of_states_mass_mₑ": 15, "effective_density_of_conduction_states_at_300_K_per_cm3": 1.5e+21, "conduction_bottom_at": "near k = (0.29, 0.5, −0.57)", "distance_to_the_next_conduction_band_of_its_spin_eV": 0.0, "hole_mass_mₑ": 5.5, "hole_masses_by_direction_mₑ": {"along b": 2.6, "along a": 6.7, "normal to the ab plane": "over 50"}, "hole_density_of_states_mass_mₑ": 5.3, "effective_density_of_valence_states_at_300_K_per_cm3": 3.1e+20, "valence_top_at": "Γ", "distance_to_the_next_valence_band_of_its_spin_eV": 0.0}, "structure": {"cell": {"a": 6.787, "b": 9.609, "c": 16.229, "beta": 117.5}, "sites": [["Cu", "4e", 0.161, 0.1572, 0.353], ["C", "4e", 0.074, 0.63, 0.0344], ["C", "4e", 0.1365, 0.5631, 0.9739], ["C", "4e", 0.1475, 0.7252, 0.5666], ["C", "4e", 0.2804, 0.6099, 0.3248], ["C", "4e", 0.3072, 0.1896, 0.7236], ["C", "4e", 0.478, 0.5795, 0.8346], ["C", "4e", 0.4641, 0.1683, 0.0281], ["N", "4e", 0.0627, 0.063, 0.4402], ["N", "4e", 0.1404, 0.6249, 0.2489], ["N", "4e", 0.2352, 0.2273, 0.7726], ["N", "4e", 0.3398, 0.5167, 0.8422], ["N", "4e", 0.359, 0.154, 0.66], ["N", "4e", 0.3683, 0.2384, 0.9631], ["N", "4e", 0.4378, 0.5803, 0.4057], ["H", "4e", -0.0274, 0.152, 0.9828], ["H", "4e", 0.156, 0.7062, 0.6344], ["H", "4e", 0.2477, 0.6122, 0.9519], ["H", "4e", 0.3094, 0.7048, 0.5705]], "relaxed_in": "r²SCAN+rVV10", "starting_structure": "a measured one from the Crystallography Open Database"}, "ground_state": {"method": "r²SCAN+rVV10", "program": "dft", "energy_above_hull_meV_per_atom": 336, "magnetic_order": "antiferromagnetic"}, "notes_on_the_results": {"notes": ["Electrons, whose edge lies at a point near k = (0.29, 0.5, −0.57): 12.1 mₑ at 21° from the normal to the ab plane, 60 at 21° from a and over 1100 along b, with a harmonic mean of 29.8. Their density-of-states mass, with all bands and valleys, is 15.2 mₑ. At the edge's own wavevector, the next band of its spin lies 0.07 eV higher. Among the states within 0.1 eV of the edge, that vertical distance falls to zero.", "Holes, whose edge lies at Γ: 2.62 mₑ along b, 6.72 along a and 56 normal to the ab plane, with a harmonic mean of 5.46. Their density-of-states mass, with all bands and valleys, is 5.34 mₑ. At the edge's own wavevector, the next band of its spin lies 0.03 eV lower. Among the states within 0.1 eV of the edge, that vertical distance falls to zero.", "The gap of these bands, 1.50 eV, is well under HSE06's, 3.49, but HSE06 can overstate the gaps of such compounds, so either may be the nearer.", "A check of the slopes at some points suggests that the interpolation makes the electrons about 10% too heavy.", "The remaining notes are on the crystal's structure and ground state.", "The crystal's relaxation moved far from the starting structure.", "Its cell's a ends 8% shorter than in the measured structure from which it began, which is beyond the usual error."], "on_the_method": {"known_error": "We have no test on magnets or on bands as narrow as its electrons' and holes', whose masses depend strongly on the functional, and whose real carriers often hop as small polarons."}}, "run_times": {"this_property": ["r²SCAN+rVV10 single point with band energies, 5 runs (76 atoms, 40 k-points, spin-polarised): from 63 s (bands at 1 k-point) to 8.6 min (bands at 320 k-points) on 16 vCPUs, summing to 24 min.", "BoltzTraP2, band interpolation and Boltzmann transport (76 atoms, 20 bands, 129 irreducible k-points): 4 s on 4 vCPUs (AMD EPYC).", "Together these used 6.5 vCPU-hours."]}}